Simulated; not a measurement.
{"formula": "MgNb4VO12", "space_group": "P1", "property": "effective masses", "method": {"name": "r²SCAN+U without spin–orbit coupling or phonons, as the bare bands' conductivity masses, averaged over each edge's carriers at 300 K", "program": "The DFT code and BoltzTraP2 26.3.1"}, "notes": ["A carrier's mass is the harmonic mean over directions.", "The distance to the next band is the least at one k-point, among the states within 0.1 eV of the edge.", "The moments are held in their order, which a real crystal may have lost at 300 K. Another order, even of nearly the same energy, can halve or double a heavy mass.", "Values are capped at 50 mₑ. A heavier mass is only rough, and the interpolation's noise can make it far too light.", "The calculated cell is nearly 4 copies of a smaller one. That folds the bands, so the next band can be the same one, brought from another wavevector.", "These masses can depend strongly on the U, and with the same U two codes differed by a quarter in one of our tests. Real carriers in such a crystal may hop as small polarons, which are left out.", "The remaining notes are on the crystal's structure and ground state.", "In our tests on oxides, the gap in r²SCAN with a U missed measured ones by 0.5 eV on average, and was about as often too wide as too narrow.", "r²SCAN+U can choose the wrong magnetic order, or give one to a crystal that really has none."], "caution": "Some of these results are doubtful; see the notes after them.", "structure": {"cell": {"a": 5.203, "b": 5.625, "c": 7.553, "alpha": 84.74, "beta": 89.67, "gamma": 90.06}, "sites": [["Mg", "1a", 0.0003, 0.001, 0.0002], ["Nb", "1a", 0.0161, 0.5712, 0.2968], ["Nb", "1a", 0.4916, 0.0929, 0.7801], ["Nb", "1a", 0.5098, 0.0942, 0.2811], ["Nb", "1a", 0.9879, 0.5695, 0.7992], ["V", "1a", 0.997, 0.993, 0.4924], ["O", "1a", 0.1013, 0.6374, 0.5546], ["O", "1a", 0.1804, 0.2953, 0.8732], ["O", "1a", 0.1793, 0.9404, 0.2443], ["O", "1a", 0.2879, 0.8354, 0.864], ["O", "1a", 0.3136, 0.419, 0.2521], ["O", "1a", 0.3647, 0.1152, 0.5485], ["O", "1a", 0.6379, 0.1095, 0.0495], ["O", "1a", 0.6882, 0.4198, 0.7564], ["O", "1a", 0.7031, 0.827, 0.3657], ["O", "1a", 0.8154, 0.9354, 0.7471], ["O", "1a", 0.815, 0.2977, 0.3666], ["O", "1a", 0.906, 0.6419, 0.0547]], "relaxed_in": "r²SCAN+U (U = 1 eV on V)", "starting_structure": "a calculated one from the Materials Project"}, "values": {"electron_mass_mₑ": 2.3, "electron_masses_by_direction_mₑ": {"at 14° from [011]": 1.4, "at 7° from the normal to the bc plane": 2.9, "at 22° from the normal to the ac plane": 3.8}, "electron_density_of_states_mass_mₑ": 3.4, "effective_density_of_conduction_states_at_300_K_per_cm3": 1.6e+20, "distance_to_the_next_conduction_band_of_its_spin_eV": 0.01, "hole_mass_mₑ": "over 50", "hole_masses_by_direction_mₑ": {"at 10° from the normal to the ac plane": 42, "at 20° from a": "over 50", "at 18° from c": "over 50"}, "hole_density_of_states_mass_mₑ": 23, "effective_density_of_valence_states_at_300_K_per_cm3": 2.8e+21, "distance_to_the_next_valence_band_of_its_spin_eV": 0.01}, "ground_state": {"method": "r²SCAN+U", "program": "dft", "energy_above_hull_meV_per_atom": 76, "magnetic_order": "antiferromagnetic"}, "notes_on_the_results": {"notes": ["Holes: 42.4 mₑ at 10° from the normal to the ac plane, 75 at 20° from a and 120 at 18° from c, with a harmonic mean of 66. Their density-of-states mass, with all bands and valleys, is 23.0 mₑ. At the edge's own wavevector, the next band of its spin lies 0.05 eV lower. Among the states within 0.1 eV of the edge, that vertical distance falls to about 0.01 eV.", "The remaining notes are on the crystal's structure and ground state.", "Another structure of this formula, one from the Materials Project in space group P1 too but with its atoms arranged differently, lies 11 meV per atom below the crystal."], "on_the_method": {"known_error": "We have no test on magnets or on bands as narrow as its holes', whose masses depend strongly on the functional and the U, and whose real carriers often hop as small polarons."}}, "run_times": {"this_property": ["r²SCAN+U single point with band energies, 6 runs (36 atoms, 96 k-points, spin-polarised): from 92 s (bands at 1 k-point) to 6.7 min (bands at 320 k-points) on 16 vCPUs (AMD EPYC), summing to 25 min.", "BoltzTraP2, band interpolation and Boltzmann transport (36 atoms, 18 bands, 605 irreducible k-points): 8 s on 4 vCPUs (Intel Xeon).", "Together these used 6.8 vCPU-hours."]}}